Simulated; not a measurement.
{"formula": "Ti6CoIr5", "space_group": "Cmmm", "property": "relaxed structure and formation energy", "method": {"name": "r²SCAN", "program": "dft", "known_error": "On magnetic metals in our tests, it missed measured formation enthalpies by 0.08 eV per atom and volumes by 2% on average. Its competing phases and elements may have used any of our builds. Put on one zero, their energies agreed within 0.13 meV per atom in nine of ten, but about one magnetic run in fifty ended in another state."}, "notes": ["A learned potential took the relaxation's first steps, and DFT finished it. No distortion of lower symmetry was looked for, except any that an order of spins or orbitals brings, so the crystal may be unstable against one.", "The values with spin–orbit coupling rest on a further run, with no atom moved and the spins started along c. All the others leave it out.", "The hull is built from a list of measured and predicted phases of these elements, in the same method. Most of those were relaxed by a learned potential and then loosely by DFT, which in a few left the potential's cell as it was.", "In our tests the cohesive energies of 22 transition metals missed by 0.4 eV per atom on average, and a compound carries its elements' errors in proportion.", "The states at the Fermi level are averaged over about 0.1 eV.", "A label such as Ti1 counts that element's sites, in the structure's order.", "The formation energy is relative to ω-Ti (lower in r²SCAN than its usual form), ferromagnetic fcc Co (lower in r²SCAN than its usual form) and fcc Ir.", "Our list of phases has no other structure of this formula, so none was compared.", "r²SCAN puts the magnetic metals Cr, Fe and Co too low in energy beside many of their compounds, so one that has been made can seem unstable, most of all where that element is among its competing phases. In our tests, the formation energies of CoSb, Co₂P, Zr₂Co, HfCo₂, FeGe, FeSi and Cr₃Si lay about 0.1 to 0.2 eV per atom above measured ones, but those of Pt's alloys with Cr or Fe (CrPt₃, FePt, FePt₃ and Fe₃Pt) lay about as far below.", "r²SCAN can give a metal moments that are too large, or that the real one lacks, and can choose the wrong order."], "structure": {"cell": {"a": 4.193, "b": 12.583, "c": 6.669}, "sites": [["Ti", "4k", 0, 0, 0.2424], ["Ti", "8n", 0, 0.3345, 0.2473], ["Co", "2b", 0.5, 0, 0], ["Ir", "2c", 0.5, 0, 0.5], ["Ir", "4i", 0, 0.1652, 0], ["Ir", "4j", 0, 0.1676, 0.5]], "relaxed_in": "r²SCAN", "before_relaxation": {"source": "a calculated one from the Alexandria database", "space_group": "Cmmm", "cell": {"a": 4.19, "b": 12.575, "c": 6.762}, "sites": [["Ti", "4k", 0, 0, 0.2419], ["Ti", "8n", 0, 0.3358, 0.2467], ["Co", "2b", 0.5, 0, 0], ["Ir", "2c", 0.5, 0, 0.5], ["Ir", "4i", 0, 0.1647, 0], ["Ir", "4j", 0, 0.1677, 0.5]]}}, "values": {"formation_energy_eV_per_atom": -0.853, "energy_above_hull_meV_per_atom": 29, "cohesive_energy_eV_per_atom": 6.56, "band_gap_eV": 0.0, "states_at_fermi_level_per_eV_per_atom": 0.77, "unenhanced_sommerfeld_coefficient_mJ_per_K2_per_mol_of_atoms": 1.82, "density_g_per_cm3": 12.34, "volume_Å3_per_atom": 14.66, "magnetic_order": "antiferromagnetic", "kind_of_order_is_decided_in_this_method": true, "net_moment_μB_per_formula_unit": 0.0, "formation_energy_with_spin_orbit_eV_per_atom": -0.849, "band_gap_with_spin_orbit_eV": 0.0, "states_at_fermi_level_with_spin_orbit_per_eV_per_atom": 0.78, "dimensions_of_bonding": 3, "is_polar": false, "nearest_neighbours_Å": {"Ti–Ir": 2.63, "Ti–Co": 2.65}, "neighbours": {"Ti1": "6 Ir (2 at 2.63, 2 at 2.71 and 2 at 2.72 Å), 2 Co at 2.65 Å and 6 Ti (4 at 2.95, 1 at 3.23 and 1 at 3.44 Å)", "Ti2": "1 Co at 2.66 Å, 7 Ir (2 at 2.67, 1 at 2.68 and 4 at 2.69 Å) and 6 Ti at 2.95 to 3.37 Å", "Co": "8 Ti (4 at 2.65 and 4 at 2.66 Å) and 4 Ir at 2.95 Å", "Ir1": "8 Ti (4 at 2.68 and 4 at 2.71 Å) and 4 Ir at 2.97 Å", "Ir2": "8 Ti (2 at 2.63, 4 at 2.67 and 2 at 2.69 Å), 2 Co at 2.95 Å and 2 Ir at 2.99 Å", "Ir3": "8 Ti (6 at 2.69 and 2 at 2.72 Å) and 4 Ir (2 at 2.95 and 2 at 2.97 Å)"}, "lowest_mixture_of_other_formulas": [{"formula": "TiIr", "space_group": "Cmmm", "share_of_atoms": 0.667, "formation_energy_eV_per_atom": -0.957, "structure_is_from": "OQMD"}, {"formula": "Ti2CoIr", "space_group": "Fm-3m", "share_of_atoms": 0.333, "formation_energy_eV_per_atom": -0.734, "structure_is_from": "the Materials Project"}], "energy_above_that_mixture_meV_per_atom": 29}, "run_times": {"relaxation_and_ground_state": ["The learned potential PET-OMat, first guess at the structure, which DFT may not use (12 atoms): 13 s on 4 vCPUs (AMD EPYC).", "r²SCAN single point, 3 runs (12 atoms): from 16 s (48 k-points, spin-polarised) to 35 s (240 k-points, spin-polarised, light settings) on 4 vCPUs (AMD EPYC), summing to 69 s.", "r²SCAN single point, 10 runs (spin-polarised): from 8 s (12 atoms, 288 k-points, light settings) to 69 s (24 atoms, 288 k-points) on 16 vCPUs (AMD EPYC), summing to 4.7 min.", "r²SCAN relaxation, 3 runs (spin-polarised): from 29 s (12 atoms, 216 k-points, 6 steps) to 1.9 min (24 atoms, 288 k-points, 5 steps) on 16 vCPUs (AMD EPYC), summing to 3.0 min.", "r²SCAN single point with band energies (24 atoms, 288 k-points, bands at 130 k-points, spin-polarised): 2.0 min on 16 vCPUs (AMD EPYC).", "r²SCAN single point with density of states (24 atoms, 96 k-points, 768-point k-mesh for the density of states, spin-polarised): 64 s on 16 vCPUs (AMD EPYC).", "r²SCAN+SOC single point with density of states (24 atoms, 96 k-points, 768-point k-mesh for the density of states): 4.6 min on 16 vCPUs (AMD EPYC).", "Together these used 4.2 vCPU-hours."]}}